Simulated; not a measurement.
{"formula": "FeNbSe2", "space_group": "P2_1/c", "property": "relaxed structure and formation energy", "method": {"name": "r²SCAN+rVV10", "program": "dft", "known_error": "On layered crystals in our tests, it missed measured formation enthalpies by 0.08 eV per atom and volumes by 1.9% on average. Its competing phases and elements may have used any of our builds. Put on one zero, their energies agreed within 0.13 meV per atom in nine of ten, but about one magnetic run in fifty ended in another state."}, "notes": ["A learned potential took the relaxation's first steps, and DFT finished it. No distortion of lower symmetry was looked for, except any that an order of spins or orbitals brings, so the crystal may be unstable against one.", "The hull is built from a list of measured and predicted phases of these elements, in the same method. Most of those were relaxed by a learned potential and then loosely by DFT, which in a few left the potential's cell as it was.", "In our tests the cohesive energies of 22 transition metals missed by 0.4 eV per atom on average, and a compound carries its elements' errors in proportion.", "A label such as Se1 counts that element's sites, in the structure's order.", "The formation energy is relative to ferromagnetic bcc Fe, bcc Nb and trigonal Se.", "r²SCAN+rVV10 can give a metal moments that are too large, or that the real one lacks, and can choose the wrong order.", "r²SCAN puts the magnetic metals Cr, Fe and Co too low in energy beside many of their compounds, so this crystal's energy above the hull may be too high."], "caution": "Some of these results are doubtful; see the notes after them.", "values": {"formation_energy_eV_per_atom": -0.632, "energy_above_hull_meV_per_atom": 152, "cohesive_energy_eV_per_atom": 4.91, "band_gap_eV": 0.0, "states_at_fermi_level_per_eV_per_atom": 0.19, "unenhanced_sommerfeld_coefficient_mJ_per_K2_per_mol_of_atoms": 0.46, "density_g_per_cm3": 6.28, "volume_Å3_per_atom": 20.28, "magnetic_order": "antiferromagnetic", "kind_of_order_is_decided_in_this_method": false, "net_moment_μB_per_formula_unit": 0.0, "dimensions_of_bonding": 2, "is_polar": false, "nearest_neighbours_Å": {"Fe–Fe": 2.37, "Fe–Se": 2.43, "Nb–Se": 2.62}, "neighbours": {"Fe": "1 Fe at 2.37 Å, 4 Se at 2.43 to 2.49 Å and 4 Nb at 2.65 to 2.95 Å [FeSe₄ tetrahedron, angles 94 to 123°]", "Nb": "5 Se at 2.62 to 2.81 Å, 4 Fe at 2.65 to 2.95 Å and 3 Nb (1 at 2.97 and 2 at 3.27 Å)", "Se1": "2 Fe at 2.46 and 2.49 Å and 3 Nb (1 at 2.62, 1 at 2.64 and 1 at 2.81 Å)", "Se2": "2 Fe at 2.43 and 2.44 Å and 2 Nb at 2.64 and 2.65 Å"}, "lowest_mixture_of_other_formulas": [{"formula": "FeNb3Se6", "space_group": "P6_322", "share_of_atoms": 0.833, "formation_energy_eV_per_atom": -0.941, "structure_is_from": "the Materials Project"}, {"formula": "Fe", "share_of_atoms": 0.167}], "energy_above_that_mixture_meV_per_atom": 152}, "structure": {"cell": {"a": 7.555, "b": 6.139, "c": 7.927, "beta": 118.05}, "sites": [["Fe", "4e", 0.1239, 0.1375, 0.0667], ["Nb", "4e", 0.0298, 0.533, 0.8295], ["Se", "4e", 0.2226, 0.7511, 0.6498], ["Se", "4e", 0.3089, 0.2368, 0.8975]], "relaxed_in": "r²SCAN+rVV10", "before_relaxation": {"source": "a calculated one from the Alexandria database", "space_group": "P2_1/c", "cell": {"a": 8.126, "b": 6.135, "c": 7.9, "beta": 118.03}, "sites": [["Fe", "4e", 0.1148, 0.141, 0.0613], ["Nb", "4e", 0.0266, 0.5278, 0.8243], ["Se", "4e", 0.208, 0.7481, 0.6469], ["Se", "4e", 0.2918, 0.2364, 0.8952]]}}, "notes_on_the_results": {"notes": ["The states at the Fermi level are averaged over about 0.1 eV. Its bands overlap so little that this average may be what gives it most of them, so they and the Sommerfeld coefficient are only rough.", "Through its 4 Se, Fe shares edges with 1 Fe and 4 Nb, and corners with 2 Fe (Fe–Se–Fe 119°) and 2 Nb. Through its 5 Se, Nb shares edges with 4 Fe and 3 Nb, and corners with 2 Fe and 2 Nb (Nb–Se–Nb 123°).", "The strongest bonds, judged by their lengths, form layers, and the shortest contact between those is Se–Se at 3.67 Å.", "Another structure of this formula, one built by analogy with a form of FeNbTe₂, in space group Pmna, lies 32 meV per atom above the crystal.", "The magnetic order is undecided, since the lowest states are too close to rank with confidence.", "It has no gap, as the valence and conduction bands overlap, by at least 0.16 eV.", "Its bands, in r²SCAN+rVV10, touch or overlap only slightly, and that functional can close a real gap."]}, "run_times": {"relaxation_and_ground_state": ["The learned potential PET-OMat, first guess at the structure, which DFT may not use (16 atoms): 12 s on 4 vCPUs (AMD EPYC).", "r²SCAN+rVV10 single point, 4 runs (16 atoms, spin-polarised): from 35 s (30 k-points) to 73 s (160 k-points, light settings) on 16 vCPUs (AMD EPYC), summing to 3.6 min.", "r²SCAN+rVV10 relaxation, 11 runs (spin-polarised): from 61 s (16 atoms, 120 k-points, 6 steps) to 2.6 min (16 atoms, 120 k-points, 10 steps) on 16 vCPUs (AMD EPYC), summing to 17 min.", "r²SCAN+rVV10 single point, 24 runs (light settings): from 11 s (16 atoms, 150 k-points) to 2.1 min (64 atoms, 48 k-points, spin-polarised) on 16 vCPUs, summing to 14 min.", "r²SCAN+rVV10 single point with band energies, 3 runs (32 atoms, 168 k-points, spin-polarised): from 96 s (bands at 20 k-points) to 2.9 min (bands at 124 k-points) on 16 vCPUs (AMD EPYC), summing to 6.4 min.", "Together these used 11 vCPU-hours."]}}